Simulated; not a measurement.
{"formula": "Mn3FeAs2", "space_group": "Ibam", "property": "electric field gradients and quadrupole couplings", "method": {"name": "r²SCAN", "program": "dft", "known_error": "In our tests on 74 crystals, none a known magnet or with a U, 83 quadrupole couplings lay typically 10% from the measured ones, but small ones can be far off, and in four salts with nearly degenerate d orbitals Fe's Mössbauer splittings were mostly 1.6 to 3 times too large."}, "notes": ["The gradients are for atoms at rest. Vzz is the tensor's principal value of largest size. A coupling is the size of eQVzz/h, for the isotope's tabulated quadrupole moment Q (Stone, IAEA, INDC(NDS)-0833, 2021). A site's number counts its element's sites in the structure's order.", "The gradients are those of the magnetic state, whose order, uneven filling of the orbitals or slight distortion can give a site a gradient or an asymmetry that the structure's symmetry forbids. Where it makes a site's atoms differ, the largest is given. An NQR line leaves out the hyperfine field of that order, which would split it.", "The remaining notes are on the crystal's structure and ground state.", "r²SCAN puts the magnetic metals Cr, Fe and Co too low in energy beside many of their compounds, so one that has been made can seem unstable, most of all where that element is among its competing phases.", "r²SCAN can give a metal moments that are too large, or that the real one lacks, and can choose the wrong order.", "r²SCAN's large moments on Mn made several metals' volumes over 5% too large in our tests."], "caution": "Some of these results are doubtful; see the notes after them.", "structure": {"cell": {"a": 5.33, "b": 12.716, "c": 5.331}, "sites": [["Mn", "4a", 0, 0, 0.25], ["Mn", "8j", 0.2526, 0.3341, 0], ["Fe", "4b", 0.5, 0, 0.25], ["As", "8j", 0.2562, 0.1343, 0]], "relaxed_in": "r²SCAN", "starting_structure": "a calculated one from the Alexandria database"}, "values": {"sites": {"Mn1": {"Vzz_1e21_V_per_m2": 3.35, "asymmetry": 0.2, "isotope": "55Mn", "quadrupole_coupling_size_MHz": 26.7, "highest_NQR_line_MHz": 7.96}, "Mn2": {"Vzz_1e21_V_per_m2": -1.56, "asymmetry": 0.05, "isotope": "55Mn", "quadrupole_coupling_size_MHz": 12.5, "highest_NQR_line_MHz": 3.74}, "Fe": {"Vzz_1e21_V_per_m2": -2.33, "asymmetry": 0.76}, "As": {"Vzz_1e21_V_per_m2": -0.64, "asymmetry": 0.55, "Vzz_axis": "at 62° to its shortest bond (to Fe)", "isotope": "75As", "quadrupole_coupling_size_MHz": 4.81, "highest_NQR_line_MHz": 2.52}}}, "ground_state": {"method": "r²SCAN", "program": "dft", "energy_above_hull_meV_per_atom": 16, "magnetic_order": "antiferromagnetic"}, "notes_on_the_results": {"notes": ["By Löwdin's projections, As's p orbital along the axis of Vzz holds 1.44 electrons, and the two across it 1.43 each on average. These counts move charge from anions to cations, so they compare only between sites with like neighbours, and to about 0.03 electron. In our tests an imbalance of under 0.2 electron followed the gradient poorly.", "At Mn1, Mn2 and Fe, a coarser mesh of k-points may change the gradient by up to a quarter, or by 0.04 × 10²¹ V/m² where it is small."]}, "run_times": {"this_property": ["r²SCAN single point with electric field gradients, 2 runs (24 atoms, spin-polarised): 52 s (252 k-points) and 79 s (504 k-points) on 16 vCPUs (AMD EPYC).", "r²SCAN single point (24 atoms, 252 k-points, spin-polarised): 89 s on 16 vCPUs (AMD EPYC).", "Together these used 59 vCPU-minutes."]}}